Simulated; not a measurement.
{"formula": "Y2Pd4CuGa3", "space_group": "P-4m2", "property": "plasma frequency and Fermi velocity", "method": {"name": "r²SCAN", "program": "The DFT code and BoltzTraP2 26.3.1", "known_error": "In our tests on 28 metals, its plasma frequencies missed the measured ones by 13% in the median and were mostly too high, most of all in the magnets Fe and FeSn, at 1.7 and 2.6 times the measured."}, "notes": ["BoltzTraP2 interpolated the bands from 702 irreducible k-points. The sums over the Fermi surface are at 300 K, without spin–orbit coupling. The plasma frequency is Drude's, unscreened. All electrons are taken to have one mean free path λ, which isn't calculated. Correlations that make electrons heavier are left out."], "values": {"plasma_frequency_eV": 4.48, "rms_fermi_velocity_1e5_m_per_s": 5.39, "resistivity_times_mean_free_path_1e-16_ohm_m2": 14.3, "lowest_plasma_frequency_eV": 3.7, "highest_plasma_frequency_eV": 4.82, "resistivity_times_mean_free_path_along_best_axis_1e-16_ohm_m2": 11.9, "resistivity_times_mean_free_path_along_worst_axis_1e-16_ohm_m2": 23.5}, "structure": {"cell": {"a": 4.025, "c": 11.067}, "sites": [["Y", "2g", 0, 0.5, 0.2618], ["Pd", "1a", 0, 0, 0], ["Pd", "1b", 0.5, 0.5, 0], ["Pd", "2g", 0, 0.5, 0.6427], ["Cu", "1c", 0.5, 0.5, 0.5], ["Ga", "1d", 0, 0, 0.5], ["Ga", "2g", 0, 0.5, 0.8654]], "relaxed_in": "r²SCAN", "starting_structure": "a calculated one from the Alexandria database"}, "ground_state": {"method": "r²SCAN", "program": "dft", "energy_above_hull_meV_per_atom": 41, "magnetic_order": "none"}, "notes_on_the_results": {"notes": ["The plasma frequency is 4.82 eV in the ab plane and 3.70 along c, with a root mean square of 4.48. On their own k-mesh, these sums have 0.47 states per eV and atom at the Fermi level.", "The resistivity times λ is 11.9 × 10⁻¹⁶ Ω m² in the ab plane and 23.5 along c, with a harmonic mean of 14.3."]}, "run_times": {"this_property": ["r²SCAN single point with band energies (10 atoms, 256 k-points, bands at 50 k-points): 28 s on 4 vCPUs (AMD EPYC).", "r²SCAN single point with band energies, 6 runs (10 atoms, 256 k-points): from 19 s (bands at 288 k-points) to 32 s (bands at 702 k-points) on 16 vCPUs, summing to 2.6 min.", "BoltzTraP2, band interpolation and Boltzmann transport, 4 runs (10 atoms): from 6 s (9 bands, 50 irreducible k-points) to 10 s (10 bands, 702 irreducible k-points) on 4 vCPUs (Intel Xeon), summing to 29 s.", "Together these used 46 vCPU-minutes."]}}